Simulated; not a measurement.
{"series": "AlN with 8 X on cation sites and 8 Zr on cation sites, in a cell of 48 formula units, as a film at 0% strain", "what_changes": "the element X", "about": "These values are gathered from the members' own records, and the series may have further members that aren't given here. A pair of members is compared in the methods that have both. The methods disagree on it if two put it in opposite orders, each by more than any stated margin, and it's otherwise too close to tell if one is within that margin. Signs are counted likewise. A percentage is null where the mean size is within the margin. Agreement between methods doesn't show that they're right.", "quantities": [{"quantity": "the wurtzite phase's gap, in eV", "methods_and_checks": ["DFT, from structures that the learned potential PET-MAD proposed. Each semilocal functional has its own relaxations, and any other method is a single point on those of r²SCAN+rVV10. A film is a bulk cell, strained from its own composition's stress-free wurtzite phase. The gap counts a defect's level. The nearest checks against measurements follow. The HSE06 gap, against AlScN, AlBN, AlYN and ZnMgO films: 12% off on 13 values (mark 10%); the changes are 39% off; 7 of 8 go the right way. This missed our marks."], "members": [{"member": "Mg", "r²SCAN+rVV10": 2.37, "r²SCAN": 2.38, "PBEsol": 2.0, "LDA": 1.96, "HSE06": 3.16}, {"member": "Ca", "r²SCAN+rVV10": 1.91, "r²SCAN": 1.93, "PBEsol": 1.58, "LDA": 1.53, "HSE06": 2.67}, {"member": "Zn", "r²SCAN+rVV10": 2.16, "r²SCAN": 2.18, "PBEsol": 1.83, "LDA": 1.78, "HSE06": 2.98}], "agreement": {"margin": 0.03, "all methods": {"on_each_member's_sign": {"agree": 3, "disagree": 0}, "on_each_pair's_order": {"agree": 3, "disagree": 0}}, "r²SCAN against r²SCAN+rVV10": {"on_each_member's_sign": {"agree": 3, "disagree": 0}, "on_each_pair's_order": {"agree": 3, "disagree": 0}, "mean_difference": 0.0167, "mean_absolute_difference_as_percent_of_the_mean_size": 0.8, "mean_absolute_difference_in_changes_between_members_as_percent_of_their_mean_size": 2.2}, "PBEsol against r²SCAN+rVV10": {"on_each_member's_sign": {"agree": 3, "disagree": 0}, "on_each_pair's_order": {"agree": 3, "disagree": 0}, "mean_difference": -0.343, "mean_absolute_difference_as_percent_of_the_mean_size": 16.0, "mean_absolute_difference_in_changes_between_members_as_percent_of_their_mean_size": 8.7}, "LDA against r²SCAN+rVV10": {"on_each_member's_sign": {"agree": 3, "disagree": 0}, "on_each_pair's_order": {"agree": 3, "disagree": 0}, "mean_difference": -0.39, "mean_absolute_difference_as_percent_of_the_mean_size": 18.2, "mean_absolute_difference_in_changes_between_members_as_percent_of_their_mean_size": 6.5}, "HSE06 against r²SCAN+rVV10": {"on_each_member's_sign": {"agree": 3, "disagree": 0}, "on_each_pair's_order": {"agree": 3, "disagree": 0}, "mean_difference": 0.79, "mean_absolute_difference_as_percent_of_the_mean_size": 36.8, "mean_absolute_difference_in_changes_between_members_as_percent_of_their_mean_size": 13.0}}}, {"quantity": "the barrier to uniform reversal by the layered hexagonal structure, in meV per formula unit", "methods_and_checks": ["DFT, from structures that the learned potential PET-MAD proposed. Each semilocal functional has its own relaxations, and any other method is a single point on those of r²SCAN+rVV10. A film is a bulk cell, strained from its own composition's stress-free wurtzite phase. A barrier is its top over the starting state, so it leaves out the larger climb from any lower structure on the way. Barriers have no measured values. The nearest checks against measurements follow, for r²SCAN+rVV10. The steepest slope of a uniform reversal's energy against its polarisation, in stress-free cells, against alloy films' coercive fields: 4.0 times as large on 9 values (mark 50%). This missed our marks. In clamped AlScN it's 6 times. Films switch by nuclei and moving walls. That slope's relative changes, against those of coercive fields: the changes are 39% off; 12 of 14 go the right way. This met our marks."], "members": [{"member": "Mg", "r²SCAN+rVV10": 255.5, "r²SCAN": 263.1, "PBEsol": 219.1, "LDA": 218.5, "HSE06": 249.9}, {"member": "Ca", "r²SCAN+rVV10": 307.2, "r²SCAN": 314.6, "PBEsol": 265.9, "LDA": 264.2, "HSE06": 305.1}, {"member": "Zn", "r²SCAN+rVV10": 313.2, "r²SCAN": 317.7, "PBEsol": 277.3, "LDA": 283.7, "HSE06": 311.1}], "agreement": {"margin": 2.0, "all methods": {"on_each_member's_sign": {"agree": 3, "disagree": 0}, "on_each_pair's_order": {"agree": 3, "disagree": 0}}, "r²SCAN against r²SCAN+rVV10": {"on_each_member's_sign": {"agree": 3, "disagree": 0}, "on_each_pair's_order": {"agree": 3, "disagree": 0}, "mean_difference": 6.5, "mean_absolute_difference_as_percent_of_the_mean_size": 2.2, "mean_absolute_difference_in_changes_between_members_as_percent_of_their_mean_size": 5.4}, "PBEsol against r²SCAN+rVV10": {"on_each_member's_sign": {"agree": 3, "disagree": 0}, "on_each_pair's_order": {"agree": 3, "disagree": 0}, "mean_difference": -37.9, "mean_absolute_difference_as_percent_of_the_mean_size": 13.0, "mean_absolute_difference_in_changes_between_members_as_percent_of_their_mean_size": 9.4}, "LDA against r²SCAN+rVV10": {"on_each_member's_sign": {"agree": 3, "disagree": 0}, "on_each_pair's_order": {"agree": 3, "disagree": 0}, "mean_difference": -36.5, "mean_absolute_difference_as_percent_of_the_mean_size": 12.5, "mean_absolute_difference_in_changes_between_members_as_percent_of_their_mean_size": 23.4}, "HSE06 against r²SCAN+rVV10": {"on_each_member's_sign": {"agree": 3, "disagree": 0}, "on_each_pair's_order": {"agree": 3, "disagree": 0}, "mean_difference": -3.27, "mean_absolute_difference_as_percent_of_the_mean_size": 1.1, "mean_absolute_difference_in_changes_between_members_as_percent_of_their_mean_size": 6.1}}}, {"quantity": "the barrier on the lowest free path found, in meV per formula unit", "methods_and_checks": ["DFT, from structures that the learned potential PET-MAD proposed. Each semilocal functional has its own relaxations, and any other method is a single point on those of r²SCAN+rVV10. A film is a bulk cell, strained from its own composition's stress-free wurtzite phase. A barrier is its top over the starting state, so it leaves out the larger climb from any lower structure on the way. On a free path the rows of atoms needn't reverse in step, so its barrier depends on the cell's size. The main method is r²SCAN+rVV10. The other methods have only the saddle that is highest in the main one. Barriers have no measured values. The nearest checks against measurements follow, for r²SCAN+rVV10. The steepest slope of a uniform reversal's energy against its polarisation, in stress-free cells, against alloy films' coercive fields: 4.0 times as large on 9 values (mark 50%). This missed our marks. In clamped AlScN it's 6 times. Films switch by nuclei and moving walls. That slope's relative changes, against those of coercive fields: the changes are 39% off; 12 of 14 go the right way. This met our marks."], "members": [{"member": "Mg", "r²SCAN+rVV10": 61.0, "r²SCAN": 58.7, "PBEsol": 60.1, "LDA": 61.3, "HSE06": 58.5}, {"member": "Ca", "r²SCAN+rVV10": 32.9, "r²SCAN": 28.0, "PBEsol": 34.3, "LDA": 38.1, "HSE06": 25.6}, {"member": "Zn", "r²SCAN+rVV10": 73.3, "r²SCAN": 71.1, "PBEsol": 68.9, "LDA": 70.5, "HSE06": 71.1}], "agreement": {"margin": 2.0, "all methods": {"on_each_member's_sign": {"agree": 3, "disagree": 0}, "on_each_pair's_order": {"agree": 3, "disagree": 0}}, "r²SCAN against r²SCAN+rVV10": {"on_each_member's_sign": {"agree": 3, "disagree": 0}, "on_each_pair's_order": {"agree": 3, "disagree": 0}, "mean_difference": -3.13, "mean_absolute_difference_as_percent_of_the_mean_size": 5.6, "mean_absolute_difference_in_changes_between_members_as_percent_of_their_mean_size": 6.7}, "PBEsol against r²SCAN+rVV10": {"on_each_member's_sign": {"agree": 3, "disagree": 0}, "on_each_pair's_order": {"agree": 3, "disagree": 0}, "mean_difference": -1.3, "mean_absolute_difference_as_percent_of_the_mean_size": 4.0, "mean_absolute_difference_in_changes_between_members_as_percent_of_their_mean_size": 14.4}, "LDA against r²SCAN+rVV10": {"on_each_member's_sign": {"agree": 3, "disagree": 0}, "on_each_pair's_order": {"agree": 3, "disagree": 0}, "mean_difference": 0.9, "mean_absolute_difference_as_percent_of_the_mean_size": 5.0, "mean_absolute_difference_in_changes_between_members_as_percent_of_their_mean_size": 19.8}, "HSE06 against r²SCAN+rVV10": {"on_each_member's_sign": {"agree": 3, "disagree": 0}, "on_each_pair's_order": {"agree": 3, "disagree": 0}, "mean_difference": -4.0, "mean_absolute_difference_as_percent_of_the_mean_size": 7.2, "mean_absolute_difference_in_changes_between_members_as_percent_of_their_mean_size": 12.6}}}, {"quantity": "the polarisation that reverses by the layered hexagonal structure, in μC/cm²", "methods_and_checks": ["DFT, from structures that the learned potential PET-MAD proposed. Each semilocal functional has its own relaxations, and any other method is a single point on those of r²SCAN+rVV10. A film is a bulk cell, strained from its own composition's stress-free wurtzite phase. The nearest checks against measurements follow, for r²SCAN+rVV10. The polarisation, against the remanent one of AlScN, AlBN, AlYN, AlGdN, GaScN and ZnMgO films: 7% off on 15 values (mark 10%); the changes are 37% off; 6 of 6 go the right way. This met our marks."], "members": [{"member": "Mg", "r²SCAN+rVV10": 114.9, "r²SCAN": 115.2, "PBEsol": 113.4, "LDA": 114.3}, {"member": "Ca", "r²SCAN+rVV10": 111.1, "r²SCAN": 111.2, "PBEsol": 109.9, "LDA": 110.8}, {"member": "Zn", "r²SCAN+rVV10": 119.0, "r²SCAN": 119.0, "PBEsol": 117.8, "LDA": 119.2}], "agreement": {"margin": 0.3, "all methods": {"on_each_member's_sign": {"agree": 3, "disagree": 0}, "on_each_pair's_order": {"agree": 3, "disagree": 0}}, "r²SCAN against r²SCAN+rVV10": {"on_each_member's_sign": {"agree": 3, "disagree": 0}, "on_each_pair's_order": {"agree": 3, "disagree": 0}, "mean_difference": 0.133, "mean_absolute_difference_as_percent_of_the_mean_size": 0.1, "mean_absolute_difference_in_changes_between_members_as_percent_of_their_mean_size": 3.8}, "PBEsol against r²SCAN+rVV10": {"on_each_member's_sign": {"agree": 3, "disagree": 0}, "on_each_pair's_order": {"agree": 3, "disagree": 0}, "mean_difference": -1.3, "mean_absolute_difference_as_percent_of_the_mean_size": 1.1, "mean_absolute_difference_in_changes_between_members_as_percent_of_their_mean_size": 3.8}, "LDA against r²SCAN+rVV10": {"on_each_member's_sign": {"agree": 3, "disagree": 0}, "on_each_pair's_order": {"agree": 3, "disagree": 0}, "mean_difference": -0.233, "mean_absolute_difference_as_percent_of_the_mean_size": 0.3, "mean_absolute_difference_in_changes_between_members_as_percent_of_their_mean_size": 10.1}}}]}